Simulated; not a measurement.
{"formula": "Sc2NiOs3", "space_group": "R-3m", "property": "electric field gradients and quadrupole couplings", "method": {"name": "r²SCAN", "program": "our DFT code", "known_error": "These runs use's own PAW data, which differ from the ground state's."}, "notes": ["The gradients are for atoms at rest. Vzz is the tensor's principal value of largest size. A coupling is the size of eQVzz/h, for the isotope's tabulated quadrupole moment Q (Stone, IAEA, INDC(NDS)-0833, 2021).", "Spin–orbit coupling is left out, which can move the gradients at and beside Os. In our tests it moved some heavy elements' by next to nothing, and Bi's in Bi₂Se₃ by over half.", "We haven't compared a gradient at Os with measurement, so the known error doesn't cover it."], "caution": "Some of these results are doubtful; see the notes after them.", "structure": {"cell": {"a": 5.115, "c": 12.531}, "sites": [["Sc", "6c", 0, 0, 0.377], ["Ni", "3a", 0, 0, 0], ["Os", "9d", 0.5, 0, 0.5]], "relaxed_in": "r²SCAN", "starting_structure": "a calculated one from the Alexandria database"}, "values": {"sites": {"Sc": {"Vzz_1e21_V_per_m2": -1.09, "asymmetry": 0.0, "isotope": "45Sc", "quadrupole_coupling_size_MHz": 5.8, "highest_NQR_line_MHz": 1.24}, "Ni": {"Vzz_1e21_V_per_m2": -2.49, "asymmetry": 0.0, "isotope": "61Ni", "quadrupole_coupling_size_MHz": 9.77, "highest_NQR_line_MHz": 4.89}, "Os": {"Vzz_1e21_V_per_m2": -18.7, "asymmetry": 0.79, "Vzz_axis": "at 32° to its shortest bond (to Os)", "isotope": "189Os", "quadrupole_coupling_size_MHz": 390, "highest_NQR_line_MHz": 214}}}, "ground_state": {"method": "r²SCAN", "program": "our DFT code", "energy_above_hull_meV_per_atom": 0, "magnetic_order": "none"}, "notes_on_the_results": {"notes": ["By Löwdin's projections in our DFT code, Os's d orbitals hold 7.05 electrons, and dxy + dx²−y² − (dxz + dyz)/2 − dz² is +0.28, with z along the axis of Vzz. These counts move charge from anions to cations, so they compare only between sites with like neighbours, and to about 0.03 electron. A positive imbalance makes Vzz more positive, but uneven p orbitals, which aren't counted, often outweigh it.", "The gradient at Ni is less sure than the known error says. In our repeats of gradients over 0.3 × 10²¹ V/m² that passed our other checks, our DFT code's and VASP's sizes differed by over a quarter at 17 of 48 sites of Ni, against 4% of the sites of most other elements.", "At Sc and Ni, a coarser mesh of k-points may change the gradient by up to a quarter, or by 0.04 × 10²¹ V/m² where it is small."]}, "run_times": {"this_property": ["Our DFT code, r²SCAN single point with electric field gradients (6 atoms, 16×16×16 k-mesh): 43 s on 4 vCPUs (Intel Xeon).", "Our DFT code, r²SCAN single point with electric field gradients on a coarser k-mesh as a check (6 atoms, 2,000 k-points): 44 s on 4 vCPUs (Intel Xeon).", "Our DFT code, r²SCAN single point (6 atoms, 1,024 k-points): 27 s on 4 vCPUs (Intel Xeon).", "Together these used 7.6 vCPU-minutes."]}}